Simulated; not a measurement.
{"formula": "C22H14", "space_group": "P2_1", "property": "self-trapping of a carrier as a small polaron", "of": {"carrier": "electron"}, "method": {"name": "r²SCAN+rVV10 supercell at one k-point, searched from several distortions in PBEsol, with the carrier's self-interaction avoided by taking its energy from an orbital of the distorted, neutral cell and its forces from a run with a twentieth of it", "program": "VASP 6.6.1, with our DFT code for the permittivities", "known_error": "In 34 cases in oxides and halides, of which only three were free holes, it agreed with measurement on whether a carrier traps itself."}, "notes": ["A starting distortion around a single atom was calculated for H, and for no other element.", "Only a few of the crystal's bonds and sites were distorted, so a trap elsewhere isn't ruled out.", "The remaining notes are on the crystal's structure and ground state.", "In a crystal of molecules, the gap in r²SCAN+rVV10 was typically 35 to 45% narrower than by G₀W₀ in our tests."], "structure": {"cell": {"a": 8.33, "b": 5.948, "c": 13.329, "beta": 89.36}, "sites": [["C", "2a", -0.0002, 0.0104, 0.1569], ["C", "2a", 0.0381, 1.0091, 0.2573], ["C", "2a", 0.0534, 0.8377, 0.0931], ["C", "2a", 0.1269, 1, 0.4712], ["C", "2a", 0.1291, 0.8336, 0.2991], ["C", "2a", 0.1419, 0.6631, 0.1317], ["C", "2a", 0.1702, 0.9957, 0.5698], ["C", "2a", 0.1718, 0.8265, 0.4039], ["C", "2a", 0.1796, 0.656, 0.2345], ["C", "2a", 0.2604, 0.6423, 0.4414], ["C", "2a", 0.2614, 0.817, 0.6099], ["C", "2a", 0.2682, 0.4741, 0.275], ["C", "2a", 0.2682, 0.9846, 0.783], ["C", "2a", 0.3064, 0.467, 0.374], ["C", "2a", 0.3051, 0.6372, 0.5454], ["C", "2a", 0.3082, 0.8129, 0.7141], ["C", "2a", 0.3156, 0.9729, 0.8818], ["C", "2a", 0.3959, 0.4555, 0.585], ["C", "2a", 0.3982, 0.6267, 0.7498], ["C", "2a", 0.4047, 0.7885, 0.9163], ["C", "2a", 0.4408, 0.4507, 0.6827], ["C", "2a", 0.4451, 0.6184, 0.8509], ["H", "2a", -0.0033, 0.1464, 0.3039], ["H", "2a", 0.025, 0.8423, 0.014], ["H", "2a", 0.0728, 0.6465, 0.8721], ["H", "2a", 0.0577, 0.1419, 0.4449], ["H", "2a", 0.1334, 0.1338, 0.6176], ["H", "2a", 0.1845, 0.5275, 0.0838], ["H", "2a", 0.199, 0.129, 0.7595], ["H", "2a", 0.2818, 0.1067, 0.9332], ["H", "2a", 0.3059, 0.3397, 0.2252], ["H", "2a", 0.3739, 0.3242, 0.4008], ["H", "2a", 0.4307, 0.3171, 0.5371], ["H", "2a", 0.4403, 0.7789, 0.9942], ["H", "2a", 0.4847, 0.975, 0.1249], ["H", "2a", 0.4904, 0.8101, 0.2889]], "relaxed_in": "r²SCAN+rVV10", "starting_structure": "a measured one from the Crystallography Open Database"}, "values": {"trapping_energy_eV": 0.0}, "ground_state": {"method": "r²SCAN+rVV10", "program": "our DFT code", "energy_above_hull_meV_per_atom": 135, "magnetic_order": "none"}, "notes_on_the_results": {"notes": ["The supercell has 144 atoms, and its images lie 10.2 Å apart. In that cell, at one mean-value k-point, away from Γ, VASP relaxed two starting distortions with PBEsol, in which none bound the electron, and then the likeliest of them with r²SCAN+rVV10. In r²SCAN+rVV10, at that k-point, the undistorted cell's lowest empty orbital is 100% on C, counting only what lies within spheres about the atoms, which would miss much of it if it is s-like.", "No self-trapped electron was found. From the likeliest starting structure it spread too far to count as localised in both functionals, even when the forces that it exerts on the atoms were artificially increased. So the trapping energy is given as 0. A large polaron, wider than the cell, isn't ruled out."]}, "run_times": {"this_property": ["Our DFT code, r²SCAN single point, 2 runs (72 atoms): 16 s (18 k-points) and 21 s (60 k-points) on 16 vCPUs.", "Our DFT code, r²SCAN single point with band energies, 3 runs (72 atoms, 18 k-points): from 19 s (bands at 14 k-points) to 39 s (bands at 23 k-points) on 16 vCPUs, summing to 93 s.", "Our DFT code, r²SCAN DFPT Γ-point phonons, permittivity and Born charges with their ground state (72 atoms, 24 k-points, further k-points of its own for the field's response): 4.0 min on 16 vCPUs (AMD EPYC).", "pydefect, finite-size charge corrections: 6 s on 4 vCPUs (AMD EPYC)."]}}